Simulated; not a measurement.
{"material": "amorphous SiO₂/largely crystalline HfO₂ with an oxide layer of 75% Sn and 25% Mg", "family": "dipole layers between amorphous silica and largely crystalline hafnia", "design": {"dopant": "Sn", "codopant": "Mg", "share": 25}, "added_cations_1e14_per_cm2": {"Mg": 1.81, "Sn": 5.44}, "method": "Learned potentials made this structure. NEP89 quenched the two films, and PET-MAD relaxed them, and then, with every mass set to 25 u, melted the middle of the stack at 5000 K, held it at 3200 K for 4.5 ps, cooled it to 1400 K in 9 ps and then to 100 K, and relaxed it. r²SCAN at 500 eV (PAW, Γ point, dipole correction) then relaxed it for up to 12 steps, towards 0.12 eV/Å. Atoms tagged 0 stayed where the potentials put them, and those tagged 2 moved as one body. The undoped stacks' and crystalline oxides' values were calculated beforehand in the DFT code, with the same PAW files. A threshold shift is the vacuum step of a blank, which is the same stack with a layer of HfO₂, less this stack's.", "check_against_measurements": "This method missed its check: for six elements, differences between mean shifts were 0.32 V off, where 0.25 was allowed and predicting no change gives 0.44. That supports a large change's direction, and not its size. The other quantities are unchecked. No measured shift was compared for Sn.", "limits": "There is no silicon channel, gate metal or fixed charge, and the layer was put at the interface by hand. The potentials have no explicit long-range electrostatics. PET-MAD's energies favour large dipoles more than r²SCAN's do, so it probably exaggerates differences between layers. The slab's free faces can set its gap. The melt's height is fixed by an assumed volume for each oxide, which the added thickness mostly repeats.", "note": "This is one small glass. Its step scatters from glass to glass by 0.6 to 1.2 V, depending on the layer, so only the mean of many is a prediction. A state's shares are as the DFT code divides it among the atoms, and another division would give other shares.", "zero_of_the_shifts": "The blank only adds HfO₂ to HfO₂, which should shift nothing, yet its vacuum step lies 0.26 ± 0.05 V from that of the stack with no layer, for an unknown cause. So the zero of these shifts is unsure by about that much, and those from the blank were mostly more negative than the measured ones. This layer's mean shift is negative from the blank and positive from the stack with no layer, so the calculation doesn't show which way it moves a threshold.", "threshold_shift_of_all_cells_V": {"mean": -0.098, "standard_error": 0.077, "cells": 116, "mean_from_the_stack_with_no_layer": 0.179}, "r2SCAN": {"vacuum_step_hafnia_less_silica_eV": -1.258, "slab_gap_eV": 3.093, "highest_filled_state_shares": {"O": 0.96, "Si": 0.0, "Hf": 0.03, "Mg": 0.0, "Sn": 0.01}, "lowest_empty_state_shares": {"O": 0.59, "Si": 0.03, "Hf": 0.03, "Mg": 0.01, "Sn": 0.35}, "threshold_shift_V": -0.243, "largest_force_left_eV_per_angstrom": 0.093, "dopants": {"Mg": {"effective_coordination_number": 4.33, "oxygen_bond_angstrom": 2.025, "share_of_its_oxygens_on_Si": 0.22, "share_of_its_oxygens_on_Hf": 0.78}, "Sn": {"effective_coordination_number": 4.93, "oxygen_bond_angstrom": 2.024, "share_of_its_oxygens_on_Si": 0.37, "share_of_its_oxygens_on_Hf": 0.7}}, "Si_O_Si_bridges": 42, "oxygens_on_one_Si": 12, "O_O_bonds": 0}, "structure_from_the_learned_potentials": {"cell_angstrom": [10.5, 10.5, 29.0], "elements": "O Si O O O O Si O O O Si O O O Si O O Si O Si O Si O O O Si O Si Si O Si Si O O O O Si O O O O O Si O O O O O Si Si Si Si O O O O O O O O Si O O Si Si Si O O Si O Si O O Hf O Hf Hf Hf Hf O Hf O Hf Hf O O Hf O Hf O Hf O Hf O O Hf O O O Hf O Hf O O O O O O O O O O Hf O O O O O O O O O O O Hf Hf Hf O Hf O O Hf O O O O Hf O Hf O Hf O O O Mg O Sn O O Sn O Sn O Sn O O O Mg Sn O Sn O O O O O", "tags": "0101000010011010010001010111010000100011110111101101010110111110100100111122112212211212121122221111122122211221212221111222122111121211122221211111111111111111111111", "positions_angstrom": [[2.121, 7.28, 5.226], [6.784, 9.836, 9.613], [10.264, 1.556, 7.961], [5.449, 7.644, 12.555], [2.691, 8.242, 7.715], [8.355, 8.876, 6.78], [4.831, 10.38, 6.11], [0.05, 10.174, 6.0], [6.688, 3.399, 9.575], [6.27, 8.581, 8.348], [0.687, 0.964, 6.737], [3.348, 9.152, 11.658], [1.603, 2.587, 9.748], [10.127, 7.461, 5.597], [1.82, 6.38, 11.016], [0.096, 8.623, 8.013], [5.405, 4.219, 6.376], [5.568, 4.554, 9.896], [1.073, 3.748, 7.566], [0.381, 2.865, 8.72], [3.674, 9.359, 5.531], [8.868, 2.763, 12.982], [3.021, 3.514, 5.703], [7.755, 9.121, 10.694], [0.8, 4.905, 5.242], [6.513, 6.379, 12.4], [9.949, 1.54, 13.129], [3.48, 2.356, 13.188], [0.868, 6.426, 5.81], [6.145, 5.513, 11.072], [1.425, 3.586, 5.99], [3.498, 0.993, 8.332], [4.831, 1.484, 5.635], [4.603, 10.494, 7.702], [7.507, 0.869, 9.383], [6.742, 6.724, 6.618], [9.913, 8.779, 6.55], [4.023, 2.496, 7.934], [3.277, 0.697, 9.893], [1.661, 4.916, 10.433], [9.395, 3.138, 9.487], [7.758, 9.49, 13.531], [6.857, 8.356, 6.862], [4.118, 3.859, 10.29], [2.968, 7.774, 13.779], [9.608, 4.16, 13.221], [3.358, 6.58, 11.466], [1.055, 6.288, 7.428], [3.873, 7.793, 12.403], [8.334, 8.732, 12.165], [1.317, 7.613, 8.318], [8.118, 9.558, 15.13], [0.813, 2.128, 5.587], [4.56, 9.824, 15.249], [2.126, 0.716, 7.48], [1.678, 9.929, 14.314], [2.442, 3.085, 12.168], [6.137, 9.443, 5.866], [8.049, 2.441, 11.604], [1.398, 7.441, 9.896], [4.057, 0.032, 11.142], [0.891, 6.639, 12.312], [0.608, 7.051, 19.359], [5.452, 5.758, 6.989], [7.951, 2.414, 9.962], [3.242, 7.932, 6.198], [4.287, 6.706, 6.382], [5.48, 10.15, 10.522], [4.372, 2.923, 6.391], [5.309, 5.519, 8.596], [2.552, 3.577, 10.635], [10.465, 7.513, 14.641], [4.432, 4.572, 20.247], [4.362, 5.834, 17.713], [2.581, 3.317, 21.753], [4.331, 4.731, 22.239], [3.427, 2.856, 16.482], [7.715, 6.621, 17.185], [4.331, 9.978, 22.252], [6.085, 5.843, 21.959], [3.26, 8.47, 15.742], [9.58, 3.313, 21.757], [0.831, 4.728, 22.239], [2.56, 10.476, 18.965], [2.126, 1.753, 19.462], [2.581, 0.591, 21.956], [8.104, 0.444, 18.4], [4.33, 8.604, 23.724], [0.181, 8.443, 16.483], [7.827, 3.356, 23.712], [9.748, 8.406, 19.652], [4.202, 9.915, 20.06], [9.582, 2.062, 23.341], [2.58, 8.565, 21.769], [4.328, 3.359, 23.71], [0.832, 9.977, 22.252], [9.738, 9.902, 15.258], [7.873, 9.882, 20.114], [9.569, 4.27, 17.829], [0.838, 5.518, 17.596], [6.244, 5.389, 18.147], [7.833, 4.729, 22.242], [0.831, 6.163, 23.77], [1.884, 3.652, 17.48], [4.332, 0.92, 23.769], [6.078, 3.319, 21.755], [6.079, 8.566, 21.769], [0.769, 4.341, 20.064], [7.761, 8.143, 15.88], [0.832, 0.919, 23.771], [0.834, 3.357, 23.71], [3.676, 0.966, 17.381], [2.581, 7.31, 23.348], [9.681, 6.838, 17.257], [7.837, 6.163, 23.773], [9.581, 0.586, 21.961], [6.083, 0.591, 21.959], [1.777, 7.034, 16.544], [9.92, 9.076, 12.063], [9.571, 1.522, 19.123], [0.895, 9.68, 20.056], [9.582, 5.841, 21.955], [9.579, 8.562, 21.768], [4.331, 6.164, 23.768], [5.922, 8.626, 19.625], [7.83, 9.976, 22.254], [6.082, 2.067, 23.34], [4.728, 3.285, 13.478], [2.667, 3.634, 19.534], [7.67, 7.541, 19.021], [9.557, 9.451, 17.939], [2.582, 2.067, 23.338], [7.847, 4.367, 20.143], [2.58, 5.843, 21.954], [6.168, 9.89, 18.1], [5.413, 2.308, 15.897], [9.537, 3.369, 19.61], [7.832, 0.918, 23.774], [9.583, 7.309, 23.348], [0.831, 8.604, 23.724], [6.083, 7.312, 23.35], [4.656, 7.384, 16.548], [7.826, 8.603, 23.726], [4.339, 3.428, 18.242], [0.022, 5.687, 13.856], [2.547, 2.087, 14.575], [5.478, 0.439, 16.537], [6.951, 2.097, 18.601], [7.969, 7.137, 12.316], [6.088, 3.705, 19.388], [6.439, 5.506, 13.712], [9.269, 3.702, 15.804], [3.992, 1.005, 12.421], [0.572, 1.054, 14.644], [2.615, 5.645, 18.738], [0.317, 4.92, 15.616], [7.612, 4.842, 16.004], [2.548, 7.161, 20.089], [6.063, 3.936, 14.82], [1.932, 9.458, 17.159], [0.878, 8.475, 13.211], [7.846, 2.786, 14.337], [7.479, 0.26, 16.067], [4.353, 4.644, 15.944], [4.472, 7.346, 19.298], [10.257, 2.015, 16.121]]}, "structure_after_r2SCAN": {"cell_angstrom": [10.5, 10.5, 29.0], "elements": "O Si O O O O Si O O O Si O O O Si O O Si O Si O Si O O O Si O Si Si O Si Si O O O O Si O O O O O Si O O O O O Si Si Si Si O O O O O O O O Si O O Si Si Si O O Si O Si O O Hf O Hf Hf Hf Hf O Hf O Hf Hf O O Hf O Hf O Hf O Hf O O Hf O O O Hf O Hf O O O O O O O O O O Hf O O O O O O O O O O O Hf Hf Hf O Hf O O Hf O O O O Hf O Hf O Hf O O O Mg O Sn O O Sn O Sn O Sn O O O Mg Sn O Sn O O O O O", "tags": "0101000010011010010001010111010000100011110111101101010110111110100100111122112212211212121122221111122122211221212221111222122111121211122221211111111111111111111111", "positions_angstrom": [[2.121, 7.28, 5.226], [6.842, 9.782, 9.543], [10.264, 1.556, 7.961], [5.565, 7.486, 12.408], [2.691, 8.242, 7.715], [8.355, 8.876, 6.78], [4.831, 10.38, 6.11], [0.05, 10.174, 6.0], [6.712, 3.302, 9.412], [6.27, 8.581, 8.348], [0.687, 0.964, 6.737], [3.468, 8.993, 11.498], [1.629, 2.474, 9.68], [10.127, 7.461, 5.597], [1.935, 6.235, 10.867], [0.096, 8.623, 8.013], [5.405, 4.219, 6.376], [5.615, 4.453, 9.81], [1.073, 3.748, 7.566], [0.381, 2.865, 8.72], [3.674, 9.359, 5.531], [8.925, 2.547, 12.796], [3.021, 3.514, 5.703], [7.867, 9.016, 10.531], [0.8, 4.905, 5.242], [6.634, 6.229, 12.287], [10.029, 1.337, 12.908], [3.534, 2.22, 13.055], [0.868, 6.426, 5.81], [6.27, 5.336, 10.989], [1.425, 3.586, 5.99], [3.498, 0.993, 8.332], [4.831, 1.484, 5.635], [4.603, 10.494, 7.702], [7.555, 0.79, 9.234], [6.742, 6.724, 6.618], [9.913, 8.779, 6.55], [4.023, 2.496, 7.934], [3.336, 0.648, 9.885], [1.764, 4.802, 10.227], [9.403, 3.141, 9.462], [7.875, 9.341, 13.318], [6.857, 8.356, 6.862], [4.195, 3.735, 10.235], [3.084, 7.551, 13.583], [9.647, 3.955, 12.999], [3.487, 6.435, 11.249], [1.055, 6.288, 7.428], [3.996, 7.628, 12.218], [8.455, 8.569, 11.972], [1.317, 7.613, 8.318], [8.247, 9.347, 14.907], [0.813, 2.128, 5.587], [4.702, 9.532, 15.014], [2.126, 0.716, 7.48], [1.785, 9.723, 14.067], [2.492, 2.972, 12.057], [6.137, 9.443, 5.866], [8.038, 2.25, 11.464], [1.423, 7.385, 9.882], [4.14, -0.086, 11.076], [1.041, 6.391, 12.192], [0.719, 6.788, 19.07], [5.452, 5.758, 6.989], [7.968, 2.324, 9.834], [3.242, 7.932, 6.198], [4.287, 6.706, 6.382], [5.599, 10.128, 10.512], [4.372, 2.923, 6.391], [5.309, 5.519, 8.596], [2.621, 3.456, 10.527], [10.538, 7.27, 14.432], [4.568, 4.325, 19.98], [4.493, 5.585, 17.522], [2.704, 3.015, 21.491], [4.454, 4.429, 21.977], [3.549, 2.585, 16.276], [7.807, 6.388, 16.919], [4.454, 9.676, 21.99], [6.209, 5.541, 21.696], [3.398, 8.194, 15.539], [9.703, 3.011, 21.495], [0.954, 4.426, 21.977], [2.672, 10.206, 18.716], [2.247, 1.48, 19.192], [2.704, 0.289, 21.694], [8.235, 0.177, 18.138], [4.453, 8.302, 23.462], [0.288, 8.166, 16.268], [7.95, 3.054, 23.449], [9.846, 8.127, 19.405], [4.325, 9.652, 19.802], [9.705, 1.76, 23.079], [2.703, 8.263, 21.507], [4.451, 3.057, 23.448], [0.955, 9.675, 21.99], [9.868, 9.66, 15.037], [7.995, 9.603, 19.855], [9.702, 3.982, 17.593], [0.956, 5.244, 17.366], [6.375, 5.12, 17.915], [7.956, 4.427, 21.98], [0.954, 5.861, 23.508], [2.011, 3.392, 17.244], [4.455, 0.618, 23.507], [6.201, 3.017, 21.493], [6.202, 8.264, 21.507], [0.88, 4.056, 19.801], [7.882, 7.931, 15.633], [0.955, 0.617, 23.508], [0.957, 3.055, 23.447], [3.797, 0.677, 17.125], [2.705, 7.008, 23.086], [9.768, 6.558, 17.005], [7.96, 5.861, 23.51], [9.704, 0.284, 21.699], [6.206, 0.289, 21.696], [1.892, 6.757, 16.294], [10.048, 8.858, 11.869], [9.704, 1.222, 18.886], [1.017, 9.388, 19.798], [9.706, 5.539, 21.692], [9.702, 8.26, 21.505], [4.454, 5.862, 23.506], [6.042, 8.377, 19.373], [7.953, 9.674, 21.992], [6.205, 1.765, 23.077], [4.793, 3.147, 13.303], [2.787, 3.358, 19.304], [7.773, 7.282, 18.753], [9.669, 9.18, 17.695], [2.705, 1.765, 23.076], [7.97, 4.088, 19.886], [2.703, 5.541, 21.692], [6.288, 9.642, 17.85], [5.532, 2.046, 15.651], [9.653, 3.068, 19.359], [7.955, 0.616, 23.512], [9.706, 7.007, 23.086], [0.955, 8.302, 23.462], [6.206, 7.01, 23.088], [4.806, 7.132, 16.358], [7.95, 8.301, 23.463], [4.471, 3.088, 18.039], [0.111, 5.439, 13.659], [2.599, 1.905, 14.415], [5.604, 0.179, 16.283], [7.113, 1.858, 18.336], [8.08, 6.98, 12.14], [6.217, 3.433, 19.136], [6.551, 5.354, 13.6], [9.374, 3.442, 15.595], [4.034, 0.838, 12.377], [0.642, 0.808, 14.42], [2.734, 5.363, 18.506], [0.424, 4.64, 15.384], [7.731, 4.586, 15.807], [2.652, 6.888, 19.84], [6.168, 3.722, 14.635], [2.06, 9.174, 16.926], [0.976, 8.239, 13.028], [7.93, 2.546, 14.159], [7.619, 0.042, 15.853], [4.489, 4.386, 15.77], [4.59, 7.089, 19.071], [10.336, 1.745, 15.911]]}, "run_times": ["melt and quench of 2 cells with the learned potential PET-MAD, 64 runs (166 atoms): 2,126 to 6,181 s each on 4 vCPUs (AMD EPYC, Intel Xeon).", "r²SCAN relaxation, 127 runs (166 atoms): 137 to 1,280 s each on 16 vCPUs (AMD EPYC, Intel Xeon).", "HSE06 single point, 4 runs (166 atoms): 487 to 764 s each on 16 vCPUs (AMD EPYC, Intel Xeon)."]}